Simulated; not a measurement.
{"formula": "Hf2FePdCu2Al2", "space_group": "P-4m2", "property": "magnetocrystalline anisotropy and orbital moments", "method": {"name": "r²SCAN with spin–orbit coupling, in the projected form, by second variation, summed by tetrahedra", "program": "dft", "known_error": "On 20 ferromagnetic metals in our tests, given their measured structures and orders, it had the measured easy direction for 16 and the anisotropy constant within a factor of two for 10, but another order can reverse its sign. r²SCAN has no unique form for spins that can tilt. On 60 random magnets with small cells, in the DFT code but with smearing, older PAW data and coarser k-meshes, the spin–orbit part in its multicollinear form, which we trust less, differed from the projected form's by a median of 21%, and had the other sign for 6. In the projected form, second variation came within 10% of self-consistent runs for 56 of the 58 of those that had both."}, "notes": ["In the calculated order, spins are opposed in all of the Fe–Fe pairs at 4.38 Å and in none at 6.20 Å. The real crystal's pattern can be another.", "With so heavy an element, second variation can be a third off a self-consistent result.", "The anisotropy is for 0 K, and includes the dipolar energy. We haven't tested the orbital moments against measurements.", "The remaining notes are on the crystal's structure and ground state.", "r²SCAN puts the magnetic metals Cr, Fe and Co too low in energy beside many of their compounds, so one that has been made can seem unstable, most of all where that element is among its competing phases.", "r²SCAN can give a metal moments that are too large, or that the real one lacks, and can choose the wrong order."], "values": {"anisotropy_constant_MJ_per_m3": -0.095, "anisotropy_energy_meV_per_magnetic_atom": -0.071, "easy_plane_at_right_angles_to": "c", "direction_is_clear_of_the_k_point_error": true, "orbital_moments_μB": {"spins along c": {"Fe": 0.044}, "spins along [110]": {"Fe": 0.043}}}, "structure": {"cell": {"a": 4.384, "c": 6.248}, "sites": [["Hf", "2g", 0, 0.5, 0.244], ["Fe", "1a", 0, 0, 0], ["Pd", "1c", 0.5, 0.5, 0.5], ["Cu", "1b", 0.5, 0.5, 0], ["Cu", "1d", 0, 0, 0.5], ["Al", "2g", 0, 0.5, 0.7609]], "relaxed_in": "r²SCAN", "starting_structure": "a calculated one from the Open Quantum Materials Database"}, "ground_state": {"method": "r²SCAN", "program": "dft", "energy_above_hull_meV_per_atom": 58, "magnetic_order": "antiferromagnetic"}, "notes_on_the_results": {"notes": ["Spin–orbit coupling is added to the collinear state by second variation. In r²SCAN the spin moments within atomic spheres are Fe ±1.94 μB.", "The spins lie in the plane at right angles to c. Along c they cost 0.071 meV per magnetic atom more, so K = −0.095 MJ/m³, to within about 0.026 from the k-points and how they are summed.", "In meV per magnetic atom, the energy along [110] less that along c is made of −0.076 from spin–orbit coupling in second variation with smearing, +0.001 from removing the smearing and +0.004 from the dipolar fields between the atoms (without a sample's shape). Half the change in each element's spin–orbit energy is Hf −0.102, Fe +0.045, Pd −0.001, Cu −0.012, Al +0.001. That splits what two elements cause together equally between them, and would add up to the first part if second order were exact.", "Orbital moments are means over a site's atoms, projected on orthogonalised (Löwdin) atomic orbitals, in second variation, and positive where parallel to the atom's spin.", "The dipolar part is summed over the spin density of the run without spin–orbit coupling. It leaves out each atom's field on itself, taking an atom to be all the points that lie nearest to it.", "In its projected form, r²SCAN sees the spin density only along the direction that is being tested, so a tilt of the spins away from that direction has no exchange field.", "The finest k-mesh has 1,728 points. The directions' energies are summed on it by tetrahedra, which have no smearing but converge more slowly with the k-mesh. The density, the spin and orbital moments and the elements' shares have a Gaussian smearing of 0.1 eV. The PAW data and the cutoff, of 561 eV, are the defaults of the DFT code."]}, "run_times": {"this_property": ["r²SCAN single point (16 atoms, 216 k-points, spin-polarised): 32 s on 8 vCPUs (Intel Xeon).", "NumPy and SciPy, dipolar sum over the spin density: 6 s on 8 vCPUs (Intel Xeon).", "r²SCAN single point with force-theorem magnetic anisotropy, continued from the converged state (16 atoms, 216 k-points, 1,728-point k-mesh for the non-self-consistent bands, spin-polarised): 6.1 min on 8 vCPUs (Intel Xeon).", "Together these used 54 vCPU-minutes."]}}